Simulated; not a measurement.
{"fragment": "HCOOH", "formula": "CH2O2", "covered_by": "acac*, 4 in the cell, or 2.3 a nm²", "abbreviations": {"acac": "acetylacetonate, C5H7O2"}, "face": "Mo(110)", "about": "Part of a network of reactions for the thermal atomic layer deposition of Mo on itself. The slab was cut from the crystal at rev-vdW-DF2's lattice (a = 3.149 Å), and is 6.7 Å thick, with its lowest 50% of atoms held. In rev-vdW-DF2's tests of this slab with Cl, CO and an adatom, a finer k-mesh than the energies' moved an energy of adsorption by up to 0.03 eV (1.5%), a wider cell (where the site was the same) by 0.02 eV (0.8%), and more held layers by 0.02 eV (0.9%), where the percentages are of those energies' mean size. ", "method": "Plane-wave PAW DFT in our DFT code. rev-vdW-DF2 made the structures and vibrations, from starts that learned potentials proposed, and r²SCAN+rVV10, optB88-vdW and RPBE are single points on those structures. optB88-vdW is close kin to rev-vdW-DF2, so their agreement shows little. RPBE has no dispersion, so it binds large fragments too weakly, to the slab and to each other. A star marks what is adsorbed. Energies are electronic, with no zero-point energy unless they say so. PET-MAD ran with D3 dispersion. The slab is Mo100, with its lowest 50 atoms held, in a cell of 1.75 nm² by 25 Å, with a dipole correction. Its k-mesh is 2×2 shifted for structures and 3×3 for energies, which are extrapolated from a Gaussian smearing of 0.2 eV. Each energy had a search for lower electronic states. rev-vdW-DF2's also tested for a magnet, and the other methods have spin only where it found one. In a bond or a structure the slab's atoms are marked (s) and the layer's (l), and z is from the slab's highest atom under the layer alone. Atoms count as bonded within 1.22 times the sum of their covalent radii plus 0.1 Å, and hollows of different stacking aren't told apart. Wavenumbers are with the slab held still, so by the reduced mass the stretch of a bond to one of its atoms is too low, by up to about half where that atom is much the lighter. The layer is held still too, so the stretch of a heavy atom's bond to one of its light atoms can be several times too low. The layer's copies are spectators, and whatever the equation names is added to them. Every structure has that same count, which stay whole on the slab but are arranged anew, and its energy is taken against the layer alone, as its own search arranged it, which needn't be the lowest way. What is added can squeeze the spectators into the rest of a small cell, which can cost more than on a wide face at this coverage. Only a metal atom that is added, bare or in a complex, may bond to spectators, and not if one of its ligands is their like. Any other bond to one counts as another species, and so as another step. Whether such a layer would form, or last at a process's temperature, isn't tested here.", "the_layer_alone_in_rev-vdW-DF2": {"copies_by_their_bonds": {"C to 1 Mo (×2); C to 2 Mo; O to 2 Mo (×2)": 3, "C to 2 Mo (×3); O to 2 Mo; O to 3 Mo": 1}}, "known_errors": ["Against 9 binding energies of H, O and small molecules on Ru, Rh and Ir, derived from measurements, the mean absolute error was 0.33 eV (29% of the mean size) in rev-vdW-DF2, 0.49 (43%) in r²SCAN+rVV10, 0.33 (29%) in optB88-vdW and 0.29 (25%) in RPBE. In rev-vdW-DF2, all of them were too strong. RPBE's error is mostly that of NH₃ and two alkanes, which it binds too weakly or not at all. In rev-vdW-DF2, 7 differences between them of over 0.2 eV (0.61 on average) were 25% off, and 100% had the right sign. So rev-vdW-DF2 missed our pass mark (0.2 eV and 25%, with differences under 50% off and 85% right in sign). Trends between faces are barely tested. No measured case had a halogen, a precursor or a large ligand, or was on Mo or a compound.", "That check is of clean faces. Among spectators only two values were checked, water's binding among O on Ru and CO's barrier to burning among O on Rh (with 0.44 of a layer, against the measured 0.5), and the mean absolute error was 0.18 eV (20% of the mean size) in rev-vdW-DF2, 0.33 (37%) in r²SCAN+rVV10, 0.18 (21%) in optB88-vdW and 0.27 (30%) in RPBE. These are too few for a pass.", "A lower arrangement may exist. A fragment that is no step's reactant has seldom had such a start.", "Of 161 random states and tops on covered faces, a search twice as long from another seed found one lower by over 0.1 eV for 29 (18%), by 1.12 eV at most, and only a higher one for 25. It found one for 1 of the 2 that had none.", "In 14 random cases with no spin in the narrower cells, VASP's r²SCAN+rVV10 gave the saddles' heights over their two ends within 0.008 eV of this program's on average (1.0% of their mean size), and 0.04 eV at worst."], "search": "The learned potential PET-MAD relaxed 73 starts, and then 32 changes to the lowest. Some were set aside, as it broke up (3 starts). Another learned potential relaxed the lowest again. DFT relaxed 4 of the proposed structures.", "reaction": "HCOOH(g) → HCOOH*", "its_energy_eV": {"covered": {"rev-vdW-DF2": -1.19, "r²SCAN+rVV10": -1.44, "optB88-vdW": -1.24, "RPBE": 0.14, "range": "1.58 eV, 158% of their mean size (0.25 eV without RPBE)", "signs": "differ, but only by RPBE's"}, "clean": {"rev-vdW-DF2": -1.69, "r²SCAN+rVV10": -1.93, "optB88-vdW": -1.72, "RPBE": -0.67}}, "rise_from_the_clean_face_eV": {"rev-vdW-DF2": 0.5, "r²SCAN+rVV10": 0.49, "optB88-vdW": 0.49, "RPBE": 0.81, "range": "0.32 eV, 56% of their mean size (0.01 eV without RPBE)", "signs": "agree"}, "in_rev-vdW-DF2": {"bonded": "O to 2 Mo; C to 3 Mo; O to 1 Mo", "bonded_on_the_clean_face": "O to 2 Mo; C to 1 Mo; O to 1 Mo", "bonds_to_the_slab_Å": {"O1–Mo(s)": [2.15, 2.19], "C2–Mo(s)": [2.34, 2.61, 2.62], "O4–Mo(s)": [2.24]}, "own_bonds_Å": {"O1–C2": 1.39, "C2–H3": 1.1, "C2–O4": 1.46, "O4–H5": 0.98}, "bader_charge_e": -0.91, "bader_charges_e": {"O1": -1.1, "C2": 0.57, "H3": 0.08, "O4": -1.04, "H5": 0.57}, "work_function_eV": {"the_layer_alone": 3.74, "with_it": 3.72}, "wavenumbers_cm-1": "135 168 263 295 351 420 526 556 784 940 1106 1127 1260 2958 3471", "to_the_nearest_spectators_Å": ["H3–H(l) 2.25", "O1–H(l) 2.72", "O4–O(l) 2.87"], "structure_Å": "O1 0.00 0.00 1.58; C2 1.38 -0.08 1.75; H3 1.64 -0.83 2.51; O4 1.91 1.22 2.15; H5 1.18 1.80 2.47; Mo(s) 0.07 -1.46 -0.05; Mo(s) -0.77 1.14 -0.08; Mo(s) 2.91 -1.29 0.02; Mo(s) 2.08 1.21 -0.08; H(l) 3.76 -0.38 3.09; H(l) -1.35 1.98 2.87; O(l) 2.54 3.95 1.55"}, "notes": ["Some of the clean face's values are from a cell of another width."], "run_times": ["a search for a fragment's layers with the learned potential PET-MAD (212 atoms): 4,289 s on 16 vCPUs (AMD EPYC).", "anneals by molecular dynamics, and relaxations with a learned potential, and not DFT (156 atoms): 136 s on one shared H100.", "relaxations with a learned potential, and not DFT, 2 runs (156 to 161 atoms): 2 to 3 s each on one shared H100.", "rev-vdW-DF2 relaxation of a slab in our DFT code, 8 runs (156 to 161 atoms): 286 to 1,237 s each on 16 vCPUs (AMD EPYC, Intel Xeon).", "a run of our DFT code that needed more memory, 4 runs (156 to 161 atoms): 304 to 460 s each on 16 vCPUs (AMD EPYC, Intel Xeon).", "rev-vdW-DF2 single point on a slab in our DFT code, with a search for lower electronic states, 4 runs (156 to 161 atoms): 292 to 509 s each on 32 vCPUs (AMD EPYC, Intel Xeon).", "a search for a fragment's poses with the learned potential PET-MAD (105 atoms): 440 s on 16 vCPUs (AMD EPYC).", "a search for a fragment's poses among spectators with the learned potential PET-MAD (161 atoms): 1,330 s on 16 vCPUs (Intel Xeon).", "r²SCAN+rVV10 single point on a slab in our DFT code, with a search for lower electronic states, 2 runs (156 to 161 atoms): 420 to 505 s each on 16 vCPUs (AMD EPYC, Intel Xeon).", "optB88-vdW single point on a slab in our DFT code, with a search for lower electronic states, 2 runs (156 to 161 atoms): 113 to 179 s each on 16 vCPUs (AMD EPYC).", "RPBE single point on a slab in our DFT code, with a search for lower electronic states, 2 runs (156 to 161 atoms): 149 to 268 s each on 16 vCPUs (AMD EPYC, Intel Xeon).", "rev-vdW-DF2 single point on a slab in our DFT code, with a search for lower electronic states (156 atoms): 78 s on 16 vCPUs (AMD EPYC).", "rev-vdW-DF2 force constants of an adsorbate by finite differences in our DFT code (161 atoms): 1,581 s on 16 vCPUs (Intel Xeon)."]}